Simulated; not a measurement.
{"formula": "V6CrPt", "space_group": "Amm2", "property": "magnetic moments under pressure", "method": {"name": "r²SCAN, from cells of slightly less and more volume with the shape and atoms relaxed, at 0 K", "program": "dft", "known_error": "In our tests of r²SCAN on three strongly magnetic metals, the net moment's fall with pressure was within 12% of the measured one in two of them, but three times too small in YFe₂, and in 29 crystals whose d ln m/d ln V was 1 or more, another meta-GGA found no magnetic order in half, and typically differed by a factor of two in the rest."}, "notes": ["The values leave out spin–orbit coupling.", "The remaining notes are on the crystal's structure and ground state.", "r²SCAN puts the magnetic metals Cr, Fe and Co too low in energy beside many of their compounds, so one that has been made can seem unstable, most of all where that element is among its competing phases.", "r²SCAN can give a metal moments that are too large, or that the real one lacks, and can choose the wrong order."], "structure": {"cell": {"a": 3.001, "b": 8.426, "c": 8.381}, "sites": [["V", "2a", 0, 0, 0], ["V", "2b", 0.5, 0, 0.2435], ["V", "4d", 0, 0.2436, 0.2425], ["V", "4e", 0.5, 0.2471, 0.4926], ["Cr", "2a", 0, 0, 0.4825], ["Pt", "2b", 0.5, 0, 0.7444]], "relaxed_in": "r²SCAN", "starting_structure": "a calculated one from the Alexandria database"}, "values": {"log_moment_slope_with_log_volume": 10.9, "hydrostatic_bulk_modulus_GPa": 178}, "ground_state": {"method": "r²SCAN", "program": "dft", "energy_above_hull_meV_per_atom": 82, "magnetic_order": "ferrimagnetic", "kind_of_order_is_decided_in_this_method": false}, "notes_on_the_results": {"notes": ["With 2% less and more volume (steps of 0.02 in ln V), and the shape and atoms relaxed, in the same magnetic order, the pressure changes by +3.76 and −3.35 GPa, which is a bulk modulus of 178 GPa. Each 1% of volume changes a by 0.35%, b by 0.34% and c by 0.31%.", "The integral of the spin density's size, which is 0.51 μB per atom, changes by −21.93% when squeezed and by +21.48% when stretched, so d ln m/d ln V is 10.85. The net moment changes by −0.012 and −0.013 μB per formula unit."]}, "run_times": {"this_property": ["r²SCAN relaxation in a fixed cell, 6 runs (8 atoms, 800 k-points, spin-polarised): from 62 s (3 steps) to 90 s (5 steps) on 16 vCPUs (Intel Xeon), summing to 7.5 min."]}}